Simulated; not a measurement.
{"formula": "Na2In2GeS6", "space_group": "Cc", "property": "the gap in a hybrid whose exact exchange follows the crystal's screening at every distance", "method": {"name": "a range-separated dielectric-dependent hybrid, starting from the crystal as relaxed in r²SCAN+rVV10", "program": "dft", "run_in": "DD-RSH-CAM with spin–orbit coupling", "in_general": "DD-RSH-CAM (Chen et al., 2018, Phys. Rev. Materials 2, 073803) has full exact exchange at short range, and at long range a share 1/ε∞, by r²SCAN. Elements beyond Ni bring spin–orbit coupling, except beside some lanthanides. Zero-point motion is omitted. On 37 semiconductors without O or Cu, at measured cells, its mean error was 0.16 eV, and plain HSE06's 0.22. Many oxides' gaps are 0.5 to 1 eV too wide. The DFT code gives the permittivity, the screening and the levels. Our own scripts fit the range, and find the band edges, taking levels between the k-mesh's points from a like hybrid of shorter range."}, "structure": {"cell": {"a": 12.164, "b": 7.771, "c": 12.294, "beta": 109.05}, "sites": [["Na", "4a", 0, 0.0754, 0], ["Na", "4a", 0.2203, 0.3023, 0.6684], ["In", "4a", 0.0396, 0.4184, 0.3131], ["In", "4a", 0.3543, 0.0649, 0.0073], ["Ge", "4a", 0.2927, 0.2241, 0.2538], ["S", "4a", 0.02, 0.2758, 0.4832], ["S", "4a", 0.2156, 0.0022, 0.8099], ["S", "4a", 0.2173, 0.2526, 0.0655], ["S", "4a", 0.251, 0.4558, 0.3399], ["S", "4a", 0.4169, 0.1965, 0.626], ["S", "4a", 0.4843, 0.2294, 0.3021]], "relaxed_in": "r²SCAN+rVV10", "starting_structure": "a measured one from the Crystallography Open Database"}, "values": {"band_gap_by_DD-RSH-CAM_in_eV": 4.27, "excess_of_the_least_direct_gap_over_the_band_gap_by_DD-RSH-CAM_in_eV": 0, "electronic_permittivity_by_r²SCAN": 4.4, "inverse_range_of_the_screening_in_Å⁻¹": 1.18}, "notes_on_the_results": {"notes": ["The DFT code calculated the crystal as relaxed in r²SCAN+rVV10, with no atom moved, and made its orbitals self-consistent in the dielectric-dependent hybrid DD-RSH-CAM. Here its share of exact exchange falls from 100% at short range to 22.7% at long range, and the rest is PBE's. The share is half way down when two electrons are 0.40 Å apart.", "The share at long range is the inverse of the electronic permittivity, which by perturbation theory in r²SCAN is 4.40, the mean of the principal values 4.04, 4.42 and 4.76.", "The inverse range, μ = 1.18 Å⁻¹, is fitted to the screening, as calculated at 1226 wavevectors in the random-phase approximation on r²SCAN's bands.", "Band gap in DD-RSH-CAM, with spin–orbit coupling: 4.27 eV, direct, at Γ. Without the coupling the band gap is 4.28 eV. The change that the coupling makes was found on a coarser k-mesh."]}, "run_times": {"this_calculation": ["r²SCAN DFPT permittivity and Born charges with their ground state (22 atoms, 30 k-points, further k-points of its own for the field's response): 2.6 min on 4 vCPUs (AMD EPYC).", "RPA@r²SCAN dielectric matrix at one q-point with its ground state (22 atoms, 2 k-points, 2,291 empty bands, 100 eV screening cutoff): 91 s on 16 vCPUs (AMD EPYC).", "DD-RSH-CAM single point (22 atoms, 24 k-points): 2.7 min on 32 vCPUs (AMD EPYC).", "DD-RSH-CAM single point (22 atoms, 9 k-points): 1.7 min on 16 vCPUs (Intel Xeon).", "DD-RSH-CAM's screened stand-in single point with band energies (22 atoms, 24 k-points, bands at 2 k-points): 2.8 min on 32 vCPUs (AMD EPYC).", "DD-RSH-CAM's screened stand-in single point with band energies (22 atoms, 9 k-points, bands at 5 k-points): 3.0 min on 16 vCPUs (Intel Xeon).", "r²SCAN+SOC single point with band energies (22 atoms, 15 k-points, with a search for the band edges over many further k-points): 26 s on 16 vCPUs (AMD EPYC).", "DD-RSH-CAM+SOC single point (22 atoms, 9 k-points): 8.8 min on 16 vCPUs (AMD EPYC).", "DD-RSH-CAM's screened stand-in+SOC single point with band energies (22 atoms, 9 k-points, bands at 1 k-point): 5.8 min on 32 vCPUs (AMD EPYC).", "Together these used 10 vCPU-hours."]}}